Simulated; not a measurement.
{"formula": "Tb2S3", "space_group": "Pnma", "property": "lattice thermal conductivity", "of": {"temperature_K": 300}, "method": {"name": "the phonons' Boltzmann equation with three-phonon, four-phonon and isotope scattering, and wave-like tunnelling between branches, on forces from r²SCAN", "program": "Our DFT code, phono3py 4.13 and FourPhonon 1.3, with our own scripts for the force constants", "known_error": "In our test of r²SCAN near 300 K on 44 crystals that are bonded in three dimensions, it lay typically 13% above single crystals' measured values and 50% above polycrystals', and one in ten was off by a factor of 2."}, "notes": ["The conductivity is a mean over directions, for the perfect lattice as it is at 0 K, whether or not that survives to this temperature.", "The force constants were fitted to the forces in 70 randomly displaced supercells, with Born charges found by perturbation theory in our DFT code with r²SCAN.", "The strongest bonds set the cubic forces' share, which says little of a loosely held atom.", "The carriers' medians are weighted by the heat that each mode carries, and that of the free path needn't be the product of the other two. These medians follow whichever modes still carry the heat, so more scattering can raise them.", "The carriers' speed along a direction is only its part that way, and the figures that name no direction are of the mean.", "Branches are counted from the lowest at each wavevector.", "The phonons' mesh has 315 wavevectors, and a listed mode's share of the heat is that of all its equivalent wavevectors together. The modes nearest Γ also stand for the longer waves that the mesh misses, so their shares, and those of the lowest frequencies, depend on the mesh.", "Tunnelling between branches is in the conductivity, and is left out of the shares of the heat and of the medians.", "The 4f levels of Tb, which scatter phonons and hold heat in a real crystal, are left out.", "An element's sites are numbered in the order in which the structure lists them.", "Wavevectors q are in the reciprocal axes of the conventional cell.", "Our tests of these vibrations against measurement had no crystal with a partly filled 4f shell in the core.", "The remaining notes are on the crystal's structure and ground state.", "Tb is calculated as trivalent, with its 4f electrons held in the core, so their moment and levels are left out. Its PAW file is pslibrary's, regenerated with an added f projector that was set by agreement with VASP."], "caution": "The crystal's structure or ground state is in some doubt; see the notes after the results.", "structure": {"cell": {"a": 7.329, "b": 3.901, "c": 15.232}, "sites": [["Tb", "4c", 0.1406, 0.25, 0.2046], ["Tb", "4c", 0.2659, 0.25, 0.9572], ["S", "4c", 0.0102, 0.25, 0.3924], ["S", "4c", 0.1508, 0.25, 0.7815], ["S", "4c", 0.3763, 0.25, 0.5677]], "relaxed_in": "r²SCAN", "starting_structure": "a calculated one from the Materials Project"}, "values": {"conductivity_W_per_m_K": 2.6, "conductivity_by_axis_W_per_m_K": {"a": 2.1, "b": 4.0, "c": 1.7}, "isotopically_pure_conductivity_W_per_m_K": 2.6, "conductivity_in_100_nm_grains_W_per_m_K": 2.0, "conductivity_by_axis_within_one_100_nm_grain_W_per_m_K": {"a": 1.6, "b": 3.0, "c": 1.3}, "frequency_below_which_heat_is_carried_in_100_nm_grains_cm-1": {"50%": 64, "90%": 137}, "percent_of_heat_by_the_lowest_three_branches_in_100_nm_grains": 39, "lattice_thermal_diffusivity_mm2_per_s": 1.5, "isochoric_heat_capacity_MJ_per_m3_K": 1.76, "heat_carriers": {"median_free_path_nm": 23, "median_speed_km_per_s": 2.3, "median_lifetime_ps": 8.8, "percent_of_heat_capacity_that_carries_half_the_heat": 0.98}, "heat_carriers_along_the_best_direction": {"median_speed_km_per_s": 1.7, "median_lifetime_ps": 7.4, "percent_of_heat_capacity_that_carries_half_the_heat": 1.2}, "heat_carriers_along_the_worst_direction": {"median_speed_km_per_s": 1.8, "median_lifetime_ps": 12, "percent_of_heat_capacity_that_carries_half_the_heat": 0.27}, "frequency_below_which_heat_is_carried_cm-1": {"50%": 51, "90%": 127}, "percent_of_heat_by_frequency_cm-1": {"0 to 20": 9, "20 to 40": 27, "40 to 60": 22, "60 to 80": 13, "80 to 100": 10, "100 to 120": 7, "120 to 140": 5, "140 to 160": 1, "160 to 180": 0, "180 to 200": 1, "over 200": 5}, "percent_of_heat_by_branch": {"1": 16, "2": 18, "3": 15, "4": 5, "5": 9, "6": 1, "7 to 60": 36}, "modes_that_carry_the_most_heat": [{"branch": 3, "at": "q = (0, 1/15, 0)", "equivalent_wavevectors": 2, "frequency_cm-1": 29, "speed_km_per_s": 5.0, "lifetime_ps": 51, "percent_of_heat": 4.9}, {"branch": 3, "at": "q = (1/7, 1/15, 0)", "equivalent_wavevectors": 4, "frequency_cm-1": 41, "speed_km_per_s": 4.5, "lifetime_ps": 16, "percent_of_heat": 2.5}, {"branch": 2, "at": "q = (1/7, 1/15, 1/3)", "equivalent_wavevectors": 8, "frequency_cm-1": 31, "speed_km_per_s": 2.6, "lifetime_ps": 24, "percent_of_heat": 2.4}, {"branch": 5, "at": "q = (1/7, 1/15, 1/3)", "equivalent_wavevectors": 8, "frequency_cm-1": 52, "speed_km_per_s": 4.1, "lifetime_ps": 9.7, "percent_of_heat": 2.4}, {"branch": 5, "at": "q = (1/7, 0, 1/3)", "equivalent_wavevectors": 4, "frequency_cm-1": 45, "speed_km_per_s": 4.2, "lifetime_ps": 16, "percent_of_heat": 2.4}, {"branch": 3, "at": "q = (1/7, 0, 0)", "equivalent_wavevectors": 2, "frequency_cm-1": 28, "speed_km_per_s": 4.0, "lifetime_ps": 28, "percent_of_heat": 2.2}, {"branch": 5, "at": "q = (0, 1/15, 1/3)", "equivalent_wavevectors": 4, "frequency_cm-1": 44, "speed_km_per_s": 3.7, "lifetime_ps": 15, "percent_of_heat": 1.9}, {"branch": 2, "at": "q = (0, 1/15, 0)", "equivalent_wavevectors": 2, "frequency_cm-1": 16, "speed_km_per_s": 2.8, "lifetime_ps": 58, "percent_of_heat": 1.7}], "heat_capacity_weighted_anharmonic_linewidth_percent_of_frequency": 2.2, "cubic_forces_at_classical_thermal_displacements_percent_of_harmonic": 16, "four_phonon_percent_of_heat_carrying_phonons_scattering": 6, "tunnelling_percent_of_conductivity": 9}, "ground_state": {"method": "r²SCAN", "program": "our DFT code", "energy_above_hull_meV_per_atom": 5, "magnetic_order_without_4f_moments": "none"}, "notes_on_the_results": {"notes": ["The conductivity would be 6% higher without four-phonon scattering, and 1% lower in the relaxation-time approximation.", "Our own correction for the longest sound waves, which phono3py's mesh samples poorly, gives 12% of the conductivity.", "The grains' walls are taken to scatter every phonon. The conductivity in grains includes 0.22 W/(m K) of tunnelling, which was calculated again with the walls' scattering added to the modes' widths. The values by axis within one grain include tunnelling.", "Tunnelling isn't calculated again for the mean values without four-phonon scattering and with one isotope of each element, but is held at 0.22 W/(m K).", "By the fitted force constants, the lowest optical mode at Γ is 44 cm⁻¹, moving the atoms mostly along a, with 90% of its kinetic energy on Tb (81% on Tb1) and 10% on S; and the lowest mode of the waves that double the cell, at q = (0, 0, 1/2), is 28 cm⁻¹, moving the atoms mostly along b, with 78% of its kinetic energy on Tb (40% on Tb2 and 38% on Tb1) and 22% on S. Under 40 cm⁻¹ the fit can be off by tens of cm⁻¹, and can hide a weak instability. A mode can be low because its atoms are heavy, so these shares needn't show which atom is held most loosely.", "A separate calculation of its harmonic spectrum, by frozen waves, found no imaginary mode at its own wavevectors.", "The remaining notes are on the crystal's structure and ground state.", "The crystal lies 5 meV per atom above another structure of this formula, one from the Materials Project in space group Pnma too but with its atoms arranged differently.", "At its size, the gap in r²SCAN is typically 20 to 40% too narrow, by our tests, and can be under half the real one."]}, "run_times": {"this_property": ["Drawing of randomly displaced supercells: 2 s on 4 vCPUs (AMD EPYC).", "Our DFT code, r²SCAN single point, 74 runs: from 8 s (60 atoms, 4 k-points) to 60 s (100 atoms, 12 k-points) on 16 vCPUs (AMD EPYC), summing to 27 min.", "Our DFT code, r²SCAN DFPT permittivity and Born charges with their ground state (20 atoms, 48 k-points, 384-point k-mesh for the field's response in a reduced basis): 3.8 min on 16 vCPUs (AMD EPYC).", "phono3py and FourPhonon, phonon Boltzmann transport with three-phonon scattering and randomly sampled four-phonon processes, after a fit of force constants to given forces (20 atoms, 315 three-phonon q-points): 5.6 min on 16 vCPUs (AMD EPYC).", "Together these used 9.6 vCPU-hours."]}}